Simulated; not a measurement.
{"formula": "NaAm3I8", "space_group": "R-3m", "property": "electric field gradients and quadrupole couplings", "method": {"name": "r²SCAN+rVV10", "program": "dft", "known_error": "In our tests on 74 crystals, none a known magnet or with a U, 83 quadrupole couplings lay typically 10% from the measured ones, but small ones can be far off, and in four salts with nearly degenerate d orbitals Fe's Mössbauer splittings were mostly 1.6 to 3 times too large."}, "notes": ["The gradients are for atoms at rest. Vzz is the tensor's principal value of largest size. A coupling is the size of eQVzz/h, for the isotope's tabulated quadrupole moment Q (Stone, IAEA, INDC(NDS)-0833, 2021). A site's number counts its element's sites in the structure's order.", "Spin–orbit coupling is left out, which can move the gradients at and beside Am and I. In our tests it moved some heavy elements' by next to nothing, and Bi's in Bi₂Se₃ by over half.", "The gradients are those of the magnetic state, whose order, uneven filling of the orbitals or slight distortion can give a site a gradient or an asymmetry that the structure's symmetry forbids. Where it makes a site's atoms differ, the largest is given. An NQR line leaves out the hyperfine field of that order, which would split it.", "The remaining notes are on the crystal's structure and ground state.", "Nearly all the compounds of Am from which the hull is built are copies of like elements' compounds, so a missing competing phase is likelier than usual.", "A partly filled 5f shell has several states in r²SCAN, and a calculation can end in one that is up to 0.1 eV per atom above the lowest, with another gap and another ranking of the magnetic orders. In our tests, r²SCAN's volumes for metals with moments on americium ran from 4 to 15% too large. In our tests against measurement, r²SCAN bound trivalent americium too weakly, by about 0.8 eV for each Am atom, and tetravalent by 0.4. So it can make americium divalent where it really isn't.", "The ground state's moments on americium are the spins alone, without the orbital moments that spin–orbit coupling brings. In trivalent americium, the usual kind, the orbital moment cancels the spin, so americium may really have no moment.", "Without a U, r²SCAN+rVV10 can turn an insulating oxide or halide with moments into a metal.", "r²SCAN+rVV10 can give a metal moments that are too large, or that the real one lacks, and can choose the wrong order."], "caution": "Some of these results are doubtful; see the notes after them.", "values": {"sites": {"Na": {"Vzz_1e21_V_per_m2": 0.02}, "Am": {"Vzz_1e21_V_per_m2": null}, "I1": {"Vzz_1e21_V_per_m2": -2.12, "asymmetry": 0.0, "Vzz_axis": "along c", "isotope": "127I", "quadrupole_coupling_size_MHz": 35.3, "highest_NQR_line_MHz": 10.6}, "I2": {"Vzz_1e21_V_per_m2": -7.96, "asymmetry": 0.42, "Vzz_axis": "towards a neighbouring Na", "isotope": "127I", "quadrupole_coupling_size_MHz": 132, "highest_NQR_line_MHz": 38.5}}}, "structure": {"cell": {"a": 9.07, "c": 21.092}, "sites": [["Na", "3a", 0, 0, 0], ["Am", "9e", 0.5, 0, 0], ["I", "6c", 0, 0, 0.2451], ["I", "18h", 0.166, 0.834, 0.5815]], "relaxed_in": "r²SCAN+rVV10", "starting_structure": "a guess, made by putting other elements into another crystal's structure, with its cell estimated from like compounds, by learned potentials and a fit to DFT's volumes"}, "ground_state": {"method": "r²SCAN+rVV10", "program": "dft", "energy_above_hull_meV_per_atom": 0, "magnetic_order": "ferromagnetic", "kind_of_order_is_decided_in_this_method": false}, "notes_on_the_results": {"notes": ["In 10²¹ V/m², Vzz comes out as +11.7 (asymmetry 0.20) at Am. That isn't given as a value, since the f shell may be partly filled, and this calculation can't be relied on for which of its orbitals are filled.", "By Löwdin's projections, I1's p orbital along the axis of Vzz holds 1.74 electrons, and the two across it 1.72 each on average; I2's p orbital along the axis of Vzz holds 1.82 electrons, and the two across it 1.75 each on average. These counts move charge from anions to cations, so they compare only between sites with like neighbours, and to about 0.03 electron. In our tests an imbalance of under 0.2 electron followed the gradient poorly.", "At Na, a coarser mesh of k-points may change the gradient by up to a quarter, or by 0.04 × 10²¹ V/m² where it is small.", "At Na the asymmetry comes out as 0.02, and 23Na's coupling and highest NQR line as 0.059 and 0.029 MHz. Only Vzz is given as a value, and it shows only that the gradient is near zero, since in a metal so small a one may be mostly the k-mesh's noise.", "The remaining notes are on the crystal's structure and ground state.", "The crystal's relaxation began in space group C2/m with 12 atoms in the primitive cell, and ended within 0.03 Å of the higher symmetry of space group R-3m.", "The magnetic order is undecided, since the lowest states are too close to rank with confidence.", "The ground state's Fermi level lies about 0.1 eV below a gap of about 1.4 eV, with 1 hole between them for every 12 atoms. DFT can miss strong correlation in the 5f bands of americium, so the real states at the Fermi level may be quite different.", "Spin–orbit coupling takes the ground state's density of states at the Fermi level from 0.79 to 1.45 per eV per atom. So large a change may come from a sharp peak, and is then unreliable."]}, "run_times": {"this_property": ["r²SCAN+rVV10 single point with electric field gradients, 2 runs (12 atoms, spin-polarised): 3.1 min (192 k-points) and 7.2 min (392 k-points) on 16 vCPUs (Intel Xeon).", "r²SCAN+rVV10 single point (12 atoms, 196 k-points, spin-polarised): 3.6 min on 16 vCPUs (Intel Xeon).", "Together these used 3.7 vCPU-hours."]}}